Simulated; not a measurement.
{"material": "amorphous Zr₀.₆Al₀.₄O₁.₈ on monolayer MoS₂", "family": "amorphous insulators on monolayer channels", "design": {"channel": "MoS2", "host": "Zr", "guest": "Al", "share": 0.4, "nitrogen": 0}, "what": "one periodic stack of amorphous Zr₀.₆Al₀.₄O₁.₈ and monolayer MoS₂, with two interfaces", "formula": "Al16Mo12Zr24H8O76S24", "method": "A stack is periodic, with one perfect trigonal prismatic sheet of 12 formula units between the two faces of a film of the insulator. The film was melted and quenched alone by the learned potential PET-MAD, with every mass set to 25 u, and four hydrogens on each face, which extra anions balance (two H₂O in an oxide). Restraints kept it within 21 Å, the anions apart, and each hydrogen on an anion near its face. That potential, with D3's dispersion, laid the sheet on the film and set the stack's height. Then r²SCAN+rVV10 relaxed its atoms for up to about eight steps at Γ, and r²SCAN at one other k-point lined up the sheet and the film's middle by the potentials at their atoms. The insulator's edges are medians over 6 cells of the glass alone, which PET-MAD quenched and r²SCAN relaxed. They are from PBE0 with 1/ε∞ of exact exchange, in one snapshot of PET-MAD's zero-point and 300 K vibrations. The sheet is cut from the 2H crystal, as r²SCAN+rVV10 relaxes that. Its edges are the free sheet's in HSE06, each moved as spin–orbit coupling moves r²SCAN's. The code is our DFT code, but for the crystal, the spin–orbit shifts and the glass's ε∞, which are VASP's.", "check_against_measurements": {"summary": "This method failed its check, against 20 barriers for holes by photoemission on MoS₂ and WS₂ of one or more layers. A change of insulator was 1.31 eV off (root mean square), where 0.5 was allowed and predicting no change gives 1.28. The values were 1.0 eV off, and the worst, one each of TiO₂ and ZnO, 2.5 eV. Three changes of channel on silica were 0.95 eV off, against 0.57. Six conduction edges by internal photoemission were from 0.4 eV too low to 1.4 eV too high. These figures are from before hydrogen was tethered to the anions in the melt. The channel's gap, which the barrier for electrons subtracts, is unchecked, as are the density, the permittivity and the bonds.", "properties": {}}, "caveats": ["The barriers rest on the dipoles of the film's faces, which the potential and the assumed amount of hydrogen set, and the standard errors leave that out. The potential feels no long-range field, and nothing keeps a film unpolarised. So a stack's barriers are for the film's middle, between faces whose own can differ by 2 eV. An insulator that is grown on a sheet may meet it quite differently, and its screening of the sheet's gap isn't included.", "A stack has a gap if r²SCAN gives it over 0.3 eV at its one k-point. The others are averaged in, and the mean is unsound if they are the majority.", "By our own rule, a cell is partly crystallised if its cations' strongest Bragg peak is over half a perfect crystal's. Glassy ones have 0.15 to 0.4 of it, and some lie between.", "The hybrid's gaps of these glasses can miss those of real films by about 2 eV either way. Silica's is 9.9 eV against a measured 8.9 (Afanas'ev and Stesmans, 2000).", "The quick quench leaves defects in some films, such as molecules of water, or silicon with under four anions."], "against_photoemission": "This very pair wasn't compared. In the check's ZrO₂ on monolayer MoS₂, the barrier for holes is 1.51 eV below one group's measured value. In the check's ZrO₂ on multilayer MoS₂, the barrier for holes is 0.23 eV above one group's measured value. Those two groups' measurements conflict by about 1.7 eV, once the calculated change with thickness is allowed for. This design may miss by another amount.", "this_stack": {"electron_barrier_ev": 2.061, "hole_barrier_ev": 1.93, "r2scan_gap_at_one_k_point_ev": 2.111}, "mean_of_all_stacks": {"electron_barrier_ev": 2.16, "hole_barrier_ev": 1.831, "percent_with_a_gap": 100.0}, "partly_crystallised": false, "strongest_bragg_peak_of_the_cations": 0.307, "closest_pair_across_without_hydrogen": {"atoms": "S–O", "angstrom": 2.93}, "hydrogens_on_no_anion": 0, "oxygens_with_two_or_more_hydrogens": 0, "quench_ps": 14.7, "structure_from_learned_potential": {"lattice_angstrom": [[11.0, 0.0, 0.0], [-5.5, 9.526, 0.0], [0.0, 0.0, 24.894]], "sites_fractional": [["Mo", 0.1584, 0.6547, 0.0663], ["S", 0.8254, 0.321, 0.0031], ["S", 0.8238, 0.3236, 0.1271], ["Mo", 0.3233, 0.986, 0.0658], ["S", 0.993, 0.6566, 0.0034], ["S", 0.9899, 0.6542, 0.1282], ["Mo", 0.1579, 0.1551, 0.0664], ["S", 0.8252, 0.8236, 0.0041], ["S", 0.8251, 0.8218, 0.1292], ["Mo", 0.3243, 0.488, 0.0669], ["S", 0.9909, 0.1544, 0.0043], ["S", 0.9923, 0.1562, 0.1292], ["Mo", 0.491, 0.822, 0.0674], ["S", 0.1584, 0.4881, 0.004], ["S", 0.1574, 0.4881, 0.1291], ["Mo", 0.49, 0.3204, 0.0652], ["S", 0.1579, 0.9888, 0.0037], ["S", 0.1588, 0.9891, 0.1286], ["Mo", 0.6584, 0.6559, 0.0662], ["S", 0.3233, 0.3217, 0.0036], ["S", 0.3257, 0.3212, 0.1288], ["Mo", 0.8253, 0.9891, 0.0672], ["S", 0.4914, 0.6566, 0.0053], ["S", 0.4917, 0.6548, 0.1295], ["Mo", 0.6581, 0.154, 0.0656], ["S", 0.3255, 0.8207, 0.004], ["S", 0.3234, 0.8216, 0.1293], ["Mo", 0.8243, 0.4888, 0.0647], ["S", 0.4905, 0.153, 0.0032], ["S", 0.4899, 0.1523, 0.1274], ["Mo", 0.9917, 0.8225, 0.0663], ["S", 0.657, 0.4891, 0.0027], ["S", 0.6565, 0.487, 0.1265], ["Mo", 0.9917, 0.3214, 0.0662], ["S", 0.6583, 0.9868, 0.0045], ["S", 0.6582, 0.99, 0.1298], ["O", 0.761, 0.7213, 0.6788], ["O", 0.4025, 0.2872, 0.4956], ["O", 0.4256, 0.0516, 0.4093], ["O", 0.6119, 0.6039, 0.3277], ["O", 0.4168, 0.9937, 0.2766], ["Al", 0.4199, 0.3433, 0.4293], ["Zr", 0.9667, 0.9332, 0.437], ["O", 0.3057, 0.0012, 0.563], ["O", 0.5528, 0.7268, 0.5052], ["O", 0.8284, 0.4706, 0.4071], ["O", 0.0067, 0.4451, 0.6687], ["O", 0.5604, 0.3402, 0.4009], ["O", 0.233, 0.1377, 0.3028], ["Al", 0.4296, 0.8226, 0.7226], ["O", 0.8236, 0.7329, 0.4432], ["Zr", 0.7035, 0.5649, 0.3974], ["O", 0.7433, 0.2107, 0.7071], ["Al", 0.7726, 0.6905, 0.2878], ["Zr", 0.1129, 0.3303, 0.4557], ["Al", 0.5595, 0.1463, 0.6969], ["O", 0.9965, 0.4094, 0.4913], ["O", 0.9676, 0.1756, 0.2941], ["O", 0.4819, 0.7385, 0.2706], ["O", 0.5618, 0.308, 0.2285], ["O", 0.4265, 0.5938, 0.8859], ["Zr", 0.944, 0.4348, 0.5805], ["O", 0.5948, 0.8877, 0.6806], ["O", 0.9576, 0.7768, 0.5892], ["Zr", 0.5991, 0.1662, 0.254], ["O", 0.7433, 0.8766, 0.5974], ["O", 0.0802, 0.0664, 0.5925], ["Al", 0.9403, 0.5209, 0.4637], ["O", 0.1375, 0.4463, 0.5827], ["Al", 0.814, 0.6109, 0.5704], ["O", 0.7197, 0.7648, 0.813], ["O", 0.3066, 0.4711, 0.7728], ["Al", 0.1591, 0.8274, 0.5969], ["O", 0.9247, 0.0771, 0.6655], ["Al", 0.5906, 0.1971, 0.3925], ["O", 0.9841, 0.8659, 0.7344], ["O", 0.7835, 0.4714, 0.6176], ["Al", 0.9736, 0.596, 0.3624], ["O", 0.3105, 0.4287, 0.2856], ["O", 0.8155, 0.262, 0.2447], ["O", 0.3294, 0.8112, 0.6038], ["O", 0.0364, 0.3127, 0.3837], ["O", 0.278, 0.1635, 0.7446], ["O", 0.572, 0.5261, 0.7691], ["O", 0.2791, 0.3137, 0.5723], ["Zr", 0.1198, 0.6866, 0.8121], ["O", 0.6789, 0.0174, 0.3045], ["O", 0.0702, 0.6613, 0.424], ["Zr", 0.8104, 0.679, 0.7609], ["O", 0.1695, 0.6047, 0.8716], ["Zr", 0.1741, 0.2708, 0.3249], ["O", 0.7379, 0.1717, 0.4074], ["Zr", 0.4352, 0.6874, 0.4388], ["O", 0.6461, 0.589, 0.5675], ["Al", 0.6654, 0.4527, 0.6702], ["O", 0.2015, 0.8891, 0.8106], ["O", 0.5669, 0.1069, 0.6295], ["O", 0.3181, 0.7645, 0.4782], ["Zr", 0.092, 0.2518, 0.6169], ["Zr", 0.4896, 0.6322, 0.8104], ["Zr", 0.1977, 0.5131, 0.7136], ["O", 0.074, 0.8429, 0.2527], ["O", 0.6582, 0.2489, 0.3254], ["O", 0.4172, 0.6064, 0.5882], ["Zr", 0.3933, 0.3667, 0.7253], ["Al", 0.6816, 0.8869, 0.531], ["Zr", 0.2721, 0.6436, 0.552], ["O", 0.2159, 0.3475, 0.6811], ["O", 0.5248, 0.4919, 0.6629], ["O", 0.5182, 0.5303, 0.4418], ["Al", 0.871, 0.3888, 0.7173], ["O", 0.8675, 0.6628, 0.3395], ["Zr", 0.5751, 0.6983, 0.644], ["Zr", 0.4687, 0.8583, 0.3236], ["O", 0.889, 0.229, 0.5909], ["Zr", 0.9487, 0.9003, 0.652], ["Zr", 0.8698, 0.2816, 0.3317], ["O", 0.3799, 0.6364, 0.363], ["O", 0.5657, 0.8768, 0.4019], ["O", 0.7973, 0.9724, 0.4778], ["O", 0.0943, 0.6515, 0.5693], ["O", 0.0801, 0.1444, 0.4806], ["O", 0.6015, 0.9797, 0.556], ["O", 0.2908, 0.5061, 0.4872], ["O", 0.7472, 0.579, 0.2344], ["Zr", 0.4584, 0.4916, 0.533], ["O", 0.8365, 0.8645, 0.2733], ["O", 0.9835, 0.4807, 0.3188], ["Zr", 0.2252, 0.1224, 0.533], ["O", 0.4206, 0.9859, 0.7227], ["Al", 0.4541, 0.9831, 0.5831], ["O", 0.476, 0.7901, 0.7865], ["O", 0.5347, 0.29, 0.6993], ["Zr", 0.2163, 0.9649, 0.7377], ["O", 0.0049, 0.4392, 0.7712], ["O", 0.2199, 0.7073, 0.7388], ["Al", 0.4464, 0.588, 0.3068], ["Zr", 0.2417, 0.8762, 0.4294], ["Al", 0.7364, 0.012, 0.4183], ["O", 0.3907, 0.6541, 0.6886], ["O", 0.1323, 0.9379, 0.4816], ["O", 0.8623, 0.9932, 0.3778], ["O", 0.1052, 0.9271, 0.3803], ["O", 0.923, 0.643, 0.8123], ["O", 0.7969, 0.5002, 0.7218], ["Zr", 0.2153, 0.9523, 0.3068], ["Al", 0.8313, 0.9969, 0.3063], ["O", 0.8505, 0.5217, 0.5206], ["O", 0.1509, 0.9053, 0.6584], ["Zr", 0.736, 0.0554, 0.6344], ["O", 0.2634, 0.309, 0.4008], ["O", 0.2638, 0.8173, 0.3509], ["H", 0.8302, 0.5848, 0.2192], ["H", 0.8728, 0.2314, 0.2264], ["H", 0.6228, 0.4114, 0.2327], ["H", 0.002, 0.8696, 0.2476], ["H", 0.7637, 0.8632, 0.8209], ["H", 0.2493, 0.5999, 0.8855], ["H", 0.4296, 0.5338, 0.9132], ["H", 0.9948, 0.3853, 0.803]]}, "structure_after_r2scan": {"lattice_angstrom": [[11.0, 0.0, 0.0], [-5.5, 9.526, 0.0], [0.0, 0.0, 24.894]], "sites_fractional": [["Mo", 0.2053, 0.6314, 0.0673], ["S", 0.8721, 0.297, 0.0033], ["S", 0.8749, 0.2995, 0.1278], ["Mo", 0.3719, 0.9638, 0.0681], ["S", 0.0399, 0.633, 0.004], ["S", 0.0373, 0.6302, 0.1298], ["Mo", 0.2055, 0.1312, 0.067], ["S", 0.872, 0.7978, 0.0048], ["S", 0.8723, 0.7981, 0.1303], ["Mo", 0.3724, 0.4649, 0.0675], ["S", 0.0385, 0.1298, 0.0041], ["S", 0.0392, 0.1322, 0.1298], ["Mo", 0.5386, 0.7979, 0.0681], ["S", 0.207, 0.4661, 0.0042], ["S", 0.2047, 0.464, 0.1298], ["Mo", 0.5384, 0.2975, 0.0673], ["S", 0.2061, 0.9642, 0.0048], ["S", 0.2052, 0.9651, 0.1303], ["Mo", 0.7058, 0.6311, 0.0676], ["S", 0.3723, 0.2985, 0.0045], ["S", 0.3712, 0.2977, 0.1297], ["Mo", 0.8721, 0.9645, 0.0675], ["S", 0.5399, 0.6321, 0.0055], ["S", 0.5393, 0.6308, 0.1309], ["Mo", 0.7062, 0.1309, 0.067], ["S", 0.3726, 0.7982, 0.005], ["S", 0.371, 0.7967, 0.1308], ["Mo", 0.8726, 0.4649, 0.0657], ["S", 0.538, 0.1301, 0.0051], ["S", 0.5407, 0.1313, 0.1309], ["Mo", 0.0389, 0.7981, 0.0674], ["S", 0.704, 0.4644, 0.004], ["S", 0.7065, 0.4631, 0.1285], ["Mo", 0.04, 0.2981, 0.0661], ["S", 0.7047, 0.9634, 0.0048], ["S", 0.7061, 0.9654, 0.1306], ["O", 0.7434, 0.7062, 0.6754], ["O", 0.3867, 0.2929, 0.495], ["O", 0.4116, 0.0584, 0.4106], ["O", 0.5978, 0.6116, 0.3288], ["O", 0.4006, 0.9984, 0.2769], ["Al", 0.4055, 0.3485, 0.4286], ["Zr", 0.953, 0.9382, 0.4364], ["O", 0.2923, 0.0078, 0.5617], ["O", 0.5434, 0.7329, 0.504], ["O", 0.8169, 0.4756, 0.4062], ["O", 0.9925, 0.4502, 0.6689], ["O", 0.5484, 0.3465, 0.4022], ["O", 0.2109, 0.14, 0.3037], ["Al", 0.4166, 0.8315, 0.7215], ["O", 0.8104, 0.7372, 0.4438], ["Zr", 0.6898, 0.5702, 0.3975], ["O", 0.7304, 0.2181, 0.7059], ["Al", 0.7576, 0.6974, 0.2882], ["Zr", 0.1002, 0.3365, 0.4555], ["Al", 0.5476, 0.1608, 0.6954], ["O", 0.9871, 0.4182, 0.4917], ["O", 0.95, 0.1849, 0.2936], ["O", 0.4665, 0.7429, 0.2703], ["O", 0.5338, 0.3103, 0.2314], ["O", 0.4158, 0.6036, 0.8853], ["Zr", 0.9285, 0.441, 0.5811], ["O", 0.5822, 0.8936, 0.6803], ["O", 0.9444, 0.7858, 0.5856], ["Zr", 0.5802, 0.173, 0.2546], ["O", 0.7302, 0.8807, 0.5976], ["O", 0.0686, 0.0727, 0.5933], ["Al", 0.9269, 0.5256, 0.4635], ["O", 0.1236, 0.454, 0.5838], ["Al", 0.8014, 0.6181, 0.5687], ["O", 0.7068, 0.7757, 0.8117], ["O", 0.2952, 0.4797, 0.7717], ["Al", 0.1454, 0.8339, 0.5948], ["O", 0.9097, 0.0813, 0.6646], ["Al", 0.5767, 0.2025, 0.3934], ["O", 0.9673, 0.8716, 0.7322], ["O", 0.7759, 0.4859, 0.6185], ["Al", 0.9619, 0.6056, 0.3623], ["O", 0.2972, 0.4333, 0.2856], ["O", 0.7956, 0.2736, 0.2449], ["O", 0.315, 0.8179, 0.6029], ["O", 0.021, 0.3189, 0.384], ["O", 0.2678, 0.1681, 0.7408], ["O", 0.5614, 0.5375, 0.7668], ["O", 0.2615, 0.3202, 0.5711], ["Zr", 0.1099, 0.6961, 0.8123], ["O", 0.6621, 0.0231, 0.3039], ["O", 0.0562, 0.6683, 0.4246], ["Zr", 0.8009, 0.6876, 0.7621], ["O", 0.1644, 0.6159, 0.8709], ["Zr", 0.157, 0.2775, 0.3246], ["O", 0.724, 0.1777, 0.4076], ["Zr", 0.4242, 0.6939, 0.4384], ["O", 0.6318, 0.5917, 0.5662], ["Al", 0.6614, 0.4833, 0.6712], ["O", 0.1894, 0.8981, 0.8093], ["O", 0.5531, 0.1147, 0.6286], ["O", 0.3069, 0.7719, 0.4778], ["Zr", 0.0771, 0.258, 0.6171], ["Zr", 0.4772, 0.6412, 0.8096], ["Zr", 0.1838, 0.5204, 0.7133], ["O", 0.058, 0.8446, 0.2533], ["O", 0.6427, 0.2559, 0.3266], ["O", 0.4055, 0.6171, 0.5867], ["Zr", 0.3811, 0.3734, 0.7238], ["Al", 0.6693, 0.8924, 0.531], ["Zr", 0.2555, 0.6481, 0.5511], ["O", 0.2006, 0.3543, 0.6809], ["O", 0.5015, 0.4959, 0.6605], ["O", 0.5032, 0.5351, 0.4413], ["Al", 0.8574, 0.3961, 0.7174], ["O", 0.8528, 0.6693, 0.3398], ["Zr", 0.5582, 0.7028, 0.6433], ["Zr", 0.4542, 0.8632, 0.3229], ["O", 0.8743, 0.2351, 0.5907], ["Zr", 0.9337, 0.9042, 0.6497], ["Zr", 0.8547, 0.2929, 0.3319], ["O", 0.3654, 0.6414, 0.363], ["O", 0.5529, 0.8833, 0.4012], ["O", 0.784, 0.9791, 0.4776], ["O", 0.0792, 0.6577, 0.5683], ["O", 0.0652, 0.1498, 0.4801], ["O", 0.5888, 0.9846, 0.5566], ["O", 0.278, 0.5138, 0.4873], ["O", 0.7278, 0.582, 0.2357], ["Zr", 0.4446, 0.497, 0.5324], ["O", 0.82, 0.8708, 0.2733], ["O", 0.9727, 0.4907, 0.3185], ["Zr", 0.2102, 0.129, 0.5323], ["O", 0.4093, 0.9959, 0.7207], ["Al", 0.4406, 0.9896, 0.5824], ["O", 0.4582, 0.7961, 0.7858], ["O", 0.5314, 0.3096, 0.6987], ["Zr", 0.2035, 0.9688, 0.7356], ["O", 0.9928, 0.4477, 0.7712], ["O", 0.2045, 0.7161, 0.7375], ["Al", 0.4319, 0.5931, 0.3069], ["Zr", 0.2287, 0.8818, 0.4302], ["Al", 0.7236, 0.0186, 0.4179], ["O", 0.3755, 0.6625, 0.6876], ["O", 0.1181, 0.9444, 0.4815], ["O", 0.8489, 0.0001, 0.3771], ["O", 0.0902, 0.9303, 0.3805], ["O", 0.9134, 0.6553, 0.8142], ["O", 0.789, 0.5107, 0.7236], ["Zr", 0.1995, 0.9574, 0.3069], ["Al", 0.8157, 0.0052, 0.3053], ["O", 0.8348, 0.5233, 0.5201], ["O", 0.1335, 0.9068, 0.6567], ["Zr", 0.7214, 0.0624, 0.6345], ["O", 0.2489, 0.3152, 0.4004], ["O", 0.2503, 0.8241, 0.3517], ["H", 0.8086, 0.5772, 0.2239], ["H", 0.8593, 0.2521, 0.2262], ["H", 0.5948, 0.4139, 0.2329], ["H", 0.9881, 0.8727, 0.2461], ["H", 0.7518, 0.8734, 0.8214], ["H", 0.2435, 0.6104, 0.8855], ["H", 0.4253, 0.5518, 0.9145], ["H", 0.9827, 0.3935, 0.803]]}, "definitions": "The barrier for holes is the channel's valence edge less the insulator's, and that for electrons is the insulator's conduction edge less the channel's. By our own rule, the glass's valence edge passes over one filled level for every 20 anions, which in oxides usually puts it 0.2 to 0.7 eV under the highest, and with nitrogen can put it further. Its conduction edge passes over up to as many empty levels that are spread over fewer than ten atoms.", "run_times": ["r²SCAN and HSE06 on the channel in our DFT code, 2 runs (3 to 12 atoms): 8 to 30 s each on 16 vCPUs (AMD EPYC, Intel Xeon).", "melt, quench and vibrations of the glass with PET-MAD, 6 runs (112 atoms): 2,454 to 3,212 s each on 4 vCPUs (AMD EPYC).", "r²SCAN relaxation of the glass in our DFT code, 6 runs (112 atoms): 98 to 473 s each on 16 vCPUs (AMD EPYC, Intel Xeon).", "levels of the glass in our DFT code, once with HSE06 and twice with dielectric-dependent PBE0, 6 runs (112 atoms): 279 to 484 s each on 16 vCPUs (AMD EPYC, Intel Xeon).", "melt and quench of the film with PET-MAD, 16 runs (124 atoms): 737 to 2,290 s each on 4 vCPUs (AMD EPYC, Intel Xeon).", "relaxation of the sheet on the film with PET-MAD and D3, 16 runs (160 atoms): 459 to 663 s each on 4 vCPUs (AMD EPYC).", "r²SCAN+rVV10 relaxation of the stack in our DFT code, 16 runs (160 atoms): 52 to 189 s each on 16 vCPUs (AMD EPYC, Intel Xeon)."]}